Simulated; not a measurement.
{"formula": "Mg3Se2S", "space_group": "Cc", "property": "point defect", "of": {"defect": "Mg vacancy", "site": ["Mg", "4a", 0.0176, 0.4162, 0.0138]}, "method": {"name": "r²SCAN+rVV10 supercell at one k-point, searched from several starting structures in PBEsol, corrected for its size, and set against HSE06's band edges", "program": "VASP 6.6.1, with our DFT code for the band edges and the permittivity, and pydefect 0.10.1 for the correction", "known_error": "This sort of defect wasn't checked systematically, but donors' levels deeper than 0.1 eV were 0.4 eV from measured ones on average, and anion vacancies' 0.6 eV, and localised holes were up to 0.8 eV too deep; formation energies were 0.5 eV off for Schottky and Frenkel pairs, nearly all in halides, and a like calculation of neutral oxygen vacancies was 0.8 eV off."}, "notes": ["The remaining notes are on the crystal's structure and ground state.", "The gap in r²SCAN+rVV10 is typically 20 to 30% too narrow, by our tests."], "caution": "Some of these results are doubtful; see the notes after them.", "structure": {"cell": {"a": 7.143, "b": 12.379, "c": 7.138, "beta": 109.4}, "sites": [["Mg", "4a", 0, 0.0774, 0], ["Mg", "4a", 0.0032, 0.2436, 0.5133], ["Mg", "4a", 0.0176, 0.4162, 0.0138], ["Se", "4a", 0.3811, 0.0839, 0.1337], ["Se", "4a", 0.3824, 0.2525, 0.6336], ["S", "4a", 0.3818, 0.4186, 0.1342]], "relaxed_in": "r²SCAN+rVV10", "starting_structure": "a calculated one from the Alexandria database"}, "values": {"host_band_gap_eV": 3.85, "stable_charges": [2, -1, -2], "further_charges_may_be_stable": true, "transition_levels": [{"charges": "+2/-1", "above_valence_band_eV": 0.93, "below_conduction_band_eV": 2.92}, {"charges": "-1/-2", "above_valence_band_eV": 2.38, "below_conduction_band_eV": 1.47, "kind": "hole localised at the defect"}], "formation_energy_with_fermi_level_at_valence_band_top_eV": {"+4": 1.93, "+3": 1.2, "+2": 1.0, "0": 3.17, "-1": 3.79, "-2": 6.17}, "formation_energy_with_fermi_level_in_mid_gap_eV": 1.86, "growth_for_these_energies": {"favours_the_defect": "most", "chemical_potentials_from_elements_at_0_K_eV": {"Mg": -2.88}, "in_equilibrium_with": ["the phases into which the crystal would decompose, in its place", "solid MgSe from the Materials Project", "solid MgSe₂ from the Materials Project"]}, "opposite_growth": {"chemical_potentials_from_elements_at_0_K_eV": {"Mg": 0.0}, "in_equilibrium_with": ["the phases into which the crystal would decompose, in its place", "elemental Mg"], "adds_to_formation_energy_eV": 2.88}, "unpaired_electrons": {"+2": 0, "-1": 1, "-2": 0}, "capture_of_a_carrier": {"charge_before": -1, "captures": "electron", "zero_phonon_line_eV": 1.47, "relaxation_energy_eV": 0.57, "mean_phonon_energy_meV": 31, "huang_rhys_factor": 18.3, "classical_barrier_to_nonradiative_capture_eV": 0.35, "emission_peak_if_radiative_eV": 0.9, "emission_width_at_300_K_eV": 0.43}}, "ground_state": {"method": "r²SCAN+rVV10", "program": "our DFT code", "energy_above_hull_meV_per_atom": 39, "magnetic_order": "none"}, "notes_on_the_results": {"notes": ["Charges from +4 to −2 were calculated, in a supercell of 48 atoms whose images lie 10.9 Å apart. There, at one mean-value k-point, away from Γ, VASP relaxed 55 defect structures with PBEsol, and then, with r²SCAN+rVV10, the best at each charge that the defect held. A relaxation stops, often at its first step in the second functional, once it is predicted to gain under 4 meV more in the first or 8 meV in the second, and that gain is counted. One that runs out of steps may have up to 50 meV left. The size correction (after Kumagai and Oba) uses a static permittivity of 6.5. Of three sites it is on the one that is lowest at a charge of −2, by 0.02 and 0.05 eV in PBEsol. Its other charges were started only there, and on another site its levels may differ.", "Aligned by the mean electrostatic potential, HSE06's valence-band top lies 0.36 eV below r²SCAN+rVV10's, and its conduction-band bottom 0.03 eV above r²SCAN+rVV10's, whose gap is 3.46 eV with the supercell's settings. Unless it is said below, a deep level stays put while those edges move, so its depth changes by that edge's shift.", "The level (+2/−1) is where those two charges cross, but the charge +1 may be stable between them, since no state was found that holds its electron, but with a calculated band mass of 0.24 free-electron masses that would be bound too tightly for a hydrogen-like model. Whatever that state's energy, the charges +2 and 0 cross 1.08 eV above the valence-band top and 2.77 eV below the conduction-band bottom. At the level (−1/−2) the hole is localised on a single Se (one with 3 Mg neighbours). Its energy is taken from the orbital that it empties, in the distorted cell with that orbital filled, since r²SCAN would spread it out, and moves with the valence-band top from r²SCAN to HSE06.", "At a charge of −2, its nearest S (at first 2.45 Å away) moves about 0.05 Å outwards, and its 3 nearest Se (at first 2.56 Å away) move about 0.1 Å inwards. At a charge of +2, one Se atom nearby moves 3.1 Å, into the empty site, and then has 1 S at 2.54 Å and 2 Se at 2.56 Å. At a charge of −1 the defect has the localised hole. 79% of its orbital is on one Se. The Se's 3 bonds to Mg, of 2.49 Å, lengthen by 0.11 Å. The Se moves 0.31 Å relative to those neighbours.", "At a charge of 0 it or the atoms near it can rearrange, but the best such structure that was found misses being stable by 0.31 eV where it comes nearest: one Se atom nearby moves 1.1 Å towards the site, and then has 1 Se at 2.45 Å and 2 Mg at 2.69 to 2.72 Å, while one other Se atom moves 0.6 Å.", "These energies put the crystal 39 meV per atom above its competing phases of other formulas, so it is taken as level with them, which narrows the chemical potentials' range or fixes them.", "At a charge of −1 the defect can capture an electron from the conduction-band bottom, which frees 1.47 eV. The atoms then move, by 4.0 amu^½ Å in mass-weighted distance, and give 0.57 eV to phonons, so the emission peaks at 0.90 eV. Of that relaxation, 0.18 eV is the correction for the cell's size, mostly for the ions' polarisation beyond it. The motion and its forces are only those within the cell. By the forces that set off that motion, the phonons' mean energy is 31 meV, and so the Huang–Rhys factor is 18. That makes the band 0.32 eV wide at half its height in the cold, and 0.43 eV at 300 K. The two states' parabolas cross 0.35 eV up, which is the classical barrier to capture without light. Any error in HSE06's gap passes into these energies. Stiff modes rule the phonons' mean energy, so the Huang–Rhys factor is a lower bound. In our tests in GaN, this method's emission peaks were 0.15 to 0.9 eV too low.", "At a charge of 0 at least one starting structure didn't settle, or rearranged the whole cell, and is left out. At a charge of 0 or above, the vacancy's holes can bond the anions around it in many ways. So further starting structures brought those anions together, or moved one towards the empty site. The most promising new structures, if any, were also relaxed in r²SCAN+rVV10, and count where it finds them clearly lower. A still lower one isn't ruled out.", "These further numbers aren't settled. A state at a charge of +1 isn't counted, since this method can't put a further, loosely held hole on the same footing as the trapped first one. If it is counted, then by r²SCAN+rVV10's own states, at +4, +3, +2, +1, 0, −1 and −2, without the trapped one, the metastable (+2/+1) lies 1.42 eV above the valence-band top.", "By this method a hole also traps itself in the perfect crystal, by perhaps 0.17 eV, so no more than the rest of its depth binds it to the defect.", "With the Fermi level less than 0.77 eV below the conduction-band bottom its energy is below zero, so it would form until it had pushed the Fermi level back.", "The size correction reaches 3.8 eV, so the energy at a charge of +4 and +3 is less sure. At a charge of +2 it has in effect become Se on Mg's site beside a vacancy of Se. No barrier to that change was calculated, so a plain vacancy may persist, with other levels. Only the nearest neighbours are listed, so longer bonds may be left out. HSE06 often makes so wide a gap too narrow, by a few tenths of an eV or, in the widest, by over 2 eV, so levels may lie further from one edge or both than is given, and one just inside the true gap may be missed. The edges' error also passes into the formation energies of charged states, and of those with a shallow or localised carrier."]}, "run_times": {"this_property": ["Our DFT code, r²SCAN single point (12 atoms, 36 k-points): 11 s on 4 vCPUs (Intel Xeon Platinum 8488C).", "Our DFT code, r²SCAN single point (12 atoms, 135 k-points): 3 s on one H100 GPU.", "Our DFT code, r²SCAN single point with band energies, 3 runs (12 atoms): from 11 s (36 k-points, bands at 13 k-points) to 34 s (36 k-points, bands at 78 k-points) on 4 vCPUs, summing to 62 s.", "Our DFT code, HSE06 single point with band energies (12 atoms, 3×3×3 k-mesh, bands at 3 k-points): 65 s on 16 vCPUs (AMD EPYC).", "Our DFT code, r²SCAN DFPT Γ-point phonons, permittivity and Born charges with their ground state (12 atoms, 36 k-points, further k-points of its own for the field's response): 52 s on 16 vCPUs (AMD EPYC).", "pydefect, finite-size charge corrections, 57 runs: 2 to 3 s each on 4 vCPUs, summing to 2.1 min.", "Its runs, timed or not, include those on the perfect crystal, and any on an element, but not those behind its hull of competing phases."]}}